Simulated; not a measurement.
{"formula": "CaSe", "space_group": "Fm-3m", "property": "point defect", "of": {"defect": "Mn on Ca's site"}, "method": {"name": "r²SCAN+rVV10 supercell at one k-point, searched from several starting structures in PBEsol, corrected for its size, and set against HSE06's band edges", "program": "VASP 6.6.1, with our DFT code for the band edges and the permittivity, and pydefect 0.10.1 for the correction", "known_error": "Twenty-nine levels of Ti to Cu, nearly all in tetrahedral semiconductors, were 0.2 eV from measured ones on average, but both in gaps of over 3.5 eV were 0.8 too high; formation energies were 0.5 eV off for Schottky and Frenkel pairs, nearly all in halides, and a like calculation of neutral oxygen vacancies was 0.8 eV off."}, "notes": ["Charges from +3 to −3 were calculated, in a supercell of 54 atoms whose images lie 12.5 Å apart. There, at one mean-value k-point, away from Γ, VASP relaxed 41 defect structures with PBEsol, and then, with r²SCAN+rVV10, the best at each charge that the defect held. A relaxation stops, often at its first step in the second functional, once it is predicted to gain under 4 meV more in the first or 8 meV in the second, and that gain is counted. One that runs out of steps may have up to 50 meV left. The size correction (after Kumagai and Oba) uses a static permittivity of 10.8.", "Where Mn has a partly filled d or f shell, its levels are less sure, since r²SCAN misplaces such a shell.", "The remaining notes are on the crystal's structure and ground state.", "The gap in r²SCAN+rVV10 is typically 20 to 30% too narrow, by our tests."], "caution": "Some of these results are doubtful; see the notes after them.", "structure": {"cell": {"a": 5.908}, "sites": [["Ca", "4a", 0, 0, 0], ["Se", "4b", 0.5, 0.5, 0.5]], "relaxed_in": "r²SCAN+rVV10", "starting_structure": "a measured one from the Crystallography Open Database"}, "values": {"host_band_gap_eV": 2.97, "stable_charges": [1, 0], "transition_levels": [{"charges": "+1/0", "above_valence_band_eV": 0.22, "below_conduction_band_eV": 2.75}], "formation_energy_with_fermi_level_at_valence_band_top_eV": {"+2": 0.41, "+1": 0.22, "0": 0.43, "-1": 3.85}, "formation_energy_with_fermi_level_in_mid_gap_eV": 0.43, "growth_for_these_energies": {"favours_the_defect": "most", "chemical_potentials_from_elements_at_0_K_eV": {"Mn": -1.67, "Ca": -4.48}, "in_equilibrium_with": ["solid MnSe from the Materials Project"]}, "unpaired_electrons": {"+1": 4, "0": 5}, "capture_of_a_carrier": {"charge_before": 1, "captures": "electron", "zero_phonon_line_eV": 2.75, "relaxation_energy_eV": 0.59, "mean_phonon_energy_meV": 20, "huang_rhys_factor": null, "classical_barrier_to_nonradiative_capture_eV": null, "emission_peak_if_radiative_eV": 2.16, "emission_width_at_300_K_eV": 0.42}}, "ground_state": {"method": "r²SCAN+rVV10", "program": "our DFT code", "energy_above_hull_meV_per_atom": 0, "magnetic_order": "none"}, "notes_on_the_results": {"notes": ["Aligned by the mean electrostatic potential, HSE06's valence-band top lies 0.29 eV below r²SCAN+rVV10's, and its conduction-band bottom 0.22 eV above r²SCAN+rVV10's, whose gap is 2.45 eV with the supercell's settings. Unless it is said below, a deep level stays put while those edges move, so its depth changes by that edge's shift.", "No negative state was found to be stable in the gap (though the crossing (0/−1) lies only 0.45 eV inside the conduction band).", "At a charge of +1, with four unpaired electrons and 92% of the atoms' spin on one Mn, it has 6 Se at 2.64 to 2.94 Å, where Ca had 6 Se at 2.95 Å. At a charge of 0, with five unpaired electrons and 97% of the atoms' spin on one Mn, it has 6 Se at 2.83 Å, where Ca had 6 Se at 2.95 Å.", "At a charge of +1 the defect can capture an electron from the conduction-band bottom, which frees 2.75 eV. The atoms then move, by 3.7 amu^½ Å in mass-weighted distance, and give 0.59 eV to phonons, so the emission peaks at 2.16 eV. Of that relaxation, 0.18 eV is the correction for the cell's size, mostly for the ions' polarisation beyond it. The motion and its forces are only those within the cell. By the forces that set off that motion, the phonons' mean energy is 20 meV. That makes the band 0.25 eV wide at half its height in the cold, and 0.42 eV at 300 K. The classical barrier to capture and the Huang–Rhys factor are too sensitive to the small forces that were left on the initial structure to be given. Any error in HSE06's gap passes into these energies. Stiff modes rule the phonons' mean energy, so a Huang–Rhys factor made from it would be a lower bound. This isn't the light of a transition within Mn's own d or f shells, which wasn't calculated. In our tests in GaN, this method's emission peaks were 0.15 to 0.9 eV too low.", "These numbers aren't settled, and are only for information. With the Fermi level at the valence-band top, the formation energy came out at 14.18 eV at a charge of −3.", "With the Fermi level at the valence-band top, the formation energy is 3.79 eV at a charge of +3. By these runs that charge is never stable, and in a larger cell the defect may not keep it.", "Elemental Mn is taken as antiferromagnetic, body-centred cubic δ-Mn. That came out below α-Mn, the real form at room temperature, in the collinear magnetic orders that we calculated.", "At a charge of +2 and −1, where it isn't stable, the last carriers may be the band's own, which only so small a cell holds near the defect. The level (+1/0) lies inside r²SCAN's own valence band, and would leave the gap if it moved with that edge to HSE06's. Only the nearest neighbours are listed, so longer bonds may be left out. HSE06 often makes so wide a gap too narrow, by a few tenths of an eV or, in the widest, by over 2 eV, so levels may lie further from one edge or both than is given, and one just inside the true gap may be missed. The edges' error also passes into the formation energies of charged states, and of those with a shallow or localised carrier."]}, "run_times": {"this_property": ["Our DFT code, r²SCAN single point, 2 runs (2 atoms): 4 s (6×6×6 k-mesh) and 4 s (9×9×9 k-mesh) on 4 vCPUs (AMD EPYC).", "Our DFT code, r²SCAN single point with band energies, 2 runs (2 atoms, 6×6×6 k-mesh): 4 s (bands at 46 k-points) and 4 s (bands at 6 k-points) on 4 vCPUs (AMD EPYC).", "Our DFT code, HSE06 single point (2 atoms, 6×6×6 k-mesh): 4 s on 16 vCPUs (AMD EPYC).", "Our DFT code, r²SCAN single point with band energies (2 atoms, 7×7×7 k-mesh, bands at 4 k-points): 4 s on 4 vCPUs (AMD EPYC).", "Our DFT code, r²SCAN DFPT Γ-point phonons, permittivity and Born charges with their ground state (2 atoms, 6×6×6 k-mesh, further k-points of its own for the field's response): 11 s on 4 vCPUs (AMD EPYC).", "pydefect, finite-size charge corrections, 45 runs: 2 to 4 s each on 4 vCPUs, summing to 1.8 min.", "Its runs, timed or not, include those on the perfect crystal, and any on an element, but not those behind its hull of competing phases."]}}